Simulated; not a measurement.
{"material": "Tl(0001) on Y₂Si₂O₇(111) (thortveitite structure)", "family": "metal films on oxides and halides", "design": {"metal": "Tl(0001)", "substrate": "Y2Si2O7(111)"}, "interface": "Tl(0001) on Y₂Si₂O₇(111) (thortveitite structure)", "metal_structure": "hcp", "model": "A clean film on a clean face, at 0 K. It is strained to a common cell with at least six of its atoms to a layer, and never to a smaller one or a multiple of that, even where the two lattices match, so it usually meets the face at many different sites. The work of adhesion is the work to part them, or twice the metal's surface energy if that is less. The contact angle follows from it by the Young–Dupré equation.", "method": "r²SCAN+rVV10 with PAW at 450 eV, in the DFT code. The learned potential PET-MAD searched for the face's reconstruction and the film's placing, and DFT relaxed the lowest that it found, with the ceramic's lower half held and the film's outer layers rigid. There is no dipole correction. Each material's crystal and surface energy, and an insulator's band edges, were calculated once beforehand, and aren't among this design's timed runs.", "check_against_measurements": {"summary": "The work of adhesion was compared with published wetting, mostly read at second hand (Harding 1970, Ogino 1973, Li 1992, Gladkikh 2015, and others). Nearly all is of liquid drops, whose works were divided by 0.78, the median ratio of the liquids' measured tensions to the calculated surface energies. On 46 pairs, changes were 0.73 J/m² off, against 0.84 for predicting none, but changes of substrate alone were no better than predicting none, and Fe, Co and Ni on silica came out about 1 J/m² too low. So the least change is supported only for a change of metal. A single contact angle, fitted to all pairs, does better, at 0.60. Pairs that reacted in the laboratory were left out, though some are allowed here, such as Ti on MgO. The angle was not scored, and the height and the barrier are unchecked. Three pairs that were found later, on Y₂O₃ and BaTiO₃, were missed by 0.4 to 0.6 J/m², and leave those figures nearly as they are. Only 16 of the listed crystals were compared, so the rest are unchecked, as are films of Sb, Bi and compounds.", "properties": {"work of adhesion": {"bar": "missed, with an error in a change of 0.73 J/m² where at most 0.45 was allowed, and 73% of signs right where 80% were needed", "least_change_taken_as_resolved": "0.8 J/m²"}}, "failed": {"a work of adhesion's change between two substrates": "an error in a change of 0.68 J/m², against a bar of 0.45 and 0.60 for predicting no change"}}, "work_of_adhesion_J_per_m2": 0.48, "work_to_part_J_per_m2": 0.48, "work_to_part_before_sides_relax_J_per_m2": 0.53, "work_to_part_by_PET_MAD_J_per_m2": 0.34, "given_back_as_sides_relax_J_per_m2": {"film": 0.02, "ceramic": 0.03}, "contact_angle_degrees": 89, "metal_surface_energy_J_per_m2": 0.47, "ceramic_surface_energy_mean_of_both_faces_J_per_m2": 1.54, "first_layer_above_highest_ceramic_atom_angstrom": 2.49, "first_layer_to_nearest_ceramic_atom": {"Tl–O": {"least_angstrom": 2.72, "mean_angstrom": 3.19, "film_atoms": 13, "film_atoms_near_the_least": 5, "near_means_within_angstrom": 0.35}, "Tl–Y": {"least_angstrom": 3.35, "mean_angstrom": 4.0, "film_atoms": 13, "film_atoms_near_the_least": 4, "near_means_within_angstrom": 0.35}, "Tl–Si": {"least_angstrom": 3.51, "mean_angstrom": 4.1, "film_atoms": 13, "film_atoms_near_the_least": 5, "near_means_within_angstrom": 0.35}}, "in_the_top_angstrom_of_a_cell_of_the_bare_face": "3 O, 1 Y and 1 Si", "area_angstrom2": 131.2, "film_principal_strains": [0.0246, -0.0655], "angle_as_laid_between_film_shortest_in_plane_bond_and_face_shortest_repeat_degrees": 32.2, "k_mesh": [5, 1, 1], "electron_barrier_with_HSE06_edges_eV": 2.2, "ceramic_HSE06_gap_on_its_mesh_eV": 6.62, "barrier_range_over_the_middle_atoms_eV": 0.93, "barrier_definition": "The bulk's HSE06 conduction edge, lined up on the electrostatic potential at the slab's middle atoms, less the slab's r²SCAN+rVV10 Fermi level. The range is the span of those atoms' line-ups. That span is between single sites of a thin, relaxed slab, and isn't the mean's error. In 173 test designs the innermost atoms alone moved the mean by at most about 0.25 eV.", "bulk_HSE06_and_r2SCAN_edges_seconds_on_16_CPUs": 20, "crystals": ["Y₂Si₂O₇ is indexed in C2/m, with a = 6.875 Å, b = 8.963 Å, c = 4.717 Å, β = 101.7°, as DFT relaxed it. It started from the Crystallography Open Database's entry 2013549, which PET-MAD relaxed first."], "structure_relaxed_by_PET_MAD": {"cell_angstrom": [[5.648, 0.0, 0.0], [-2.638, 23.233, 0.0], [0.0, 0.0, 30.73]], "elements": ["O", "O", "O", "Y", "Y", "Y", "O", "O", "O", "Si", "Si", "Si", "O", "O", "O", "O", "O", "O", "O", "O", "O", "Si", "Si", "Si", "O", "O", "O", "Y", "Y", "Y", "O", "O", "O", "O", "O", "O", "Y", "Y", "Y", "O", "O", "O", "Si", "Si", "Si", "O", "O", "O", "O", "O", "O", "O", "O", "O", "Si", "Si", "Si", "O", "O", "O", "Y", "Y", "Y", "O", "O", "O", "O", "O", "O", "Y", "Y", "Y", "O", "O", "O", "Si", "Si", "Si", "O", "O", "O", "O", "O", "O", "O", "O", "O", "Si", "Si", "Si", "O", "O", "O", "Y", "Y", "Y", "O", "O", "O", "Tl", "Tl", "Tl", "Tl", "Tl", "Tl", "Tl", "Tl", "Tl", "Tl", "Tl", "Tl", "Tl", "Tl", "Tl", "Tl", "Tl", "Tl", "Tl", "Tl", "Tl", "Tl", "Tl", "Tl", "Tl", "Tl", "Tl", "Tl", "Tl", "Tl", "Tl", "Tl", "Tl", "Tl", "Tl", "Tl", "Tl", "Tl", "Tl", "Tl", "Tl", "Tl", "Tl", "Tl", "Tl", "Tl", "Tl", "Tl", "Tl", "Tl", "Tl", "Tl"], "positions_angstrom": [[1.172, 7.568, 5.5], [0.292, 15.313, 5.5], [-0.587, 23.057, 5.5], [1.743, 5.251, 6.072], [0.864, 12.995, 6.072], [-0.016, 20.74, 6.072], [0.054, 3.976, 5.797], [-0.826, 11.721, 5.797], [-1.705, 19.465, 5.797], [3.179, 0.519, 6.473], [2.3, 8.263, 6.473], [1.421, 16.007, 6.473], [1.436, 22.409, 6.782], [3.194, 6.92, 6.782], [2.315, 14.664, 6.782], [4.451, 1.606, 6.3], [3.572, 9.35, 6.3], [2.692, 17.094, 6.3], [3.159, 3.855, 6.63], [2.28, 11.599, 6.63], [1.4, 19.343, 6.63], [4.641, 3.266, 6.777], [3.761, 11.01, 6.777], [2.882, 18.755, 6.777], [2.208, 1.176, 7.596], [1.328, 8.92, 7.596], [0.449, 16.664, 7.596], [-0.486, 7.64, 7.173], [-1.365, 15.384, 7.173], [-2.245, 23.128, 7.173], [0.812, 6.021, 7.923], [-0.067, 13.765, 7.923], [-0.946, 21.509, 7.923], [5.217, 3.315, 8.317], [4.338, 11.06, 8.317], [3.458, 18.804, 8.317], [1.426, 2.353, 9.202], [0.546, 10.097, 9.202], [-0.333, 17.842, 9.202], [5.523, 0.644, 9.217], [4.643, 8.388, 9.217], [3.764, 16.133, 9.217], [1.464, 5.828, 9.404], [0.585, 13.572, 9.404], [-0.294, 21.316, 9.404], [2.34, 4.454, 9.479], [1.461, 12.198, 9.479], [0.582, 19.943, 9.479], [2.429, 7.075, 9.834], [1.55, 14.82, 9.834], [0.67, 22.564, 9.834], [3.394, 1.909, 10.287], [2.511, 9.651, 10.323], [1.635, 17.398, 10.29], [4.287, 0.55, 10.271], [3.41, 8.291, 10.273], [2.528, 16.04, 10.27], [0.181, 5.717, 10.425], [-0.696, 13.46, 10.426], [-1.575, 21.206, 10.425], [4.314, 3.962, 10.281], [3.434, 11.709, 10.28], [2.552, 19.455, 10.28], [0.492, 2.996, 11.29], [-0.368, 10.745, 11.275], [-1.274, 18.494, 11.282], [4.925, 0.301, 11.764], [4.05, 8.052, 11.765], [3.163, 15.788, 11.764], [-0.354, 6.387, 12.463], [-1.229, 14.129, 12.455], [-2.108, 21.87, 12.456], [3.536, 5.024, 12.029], [2.642, 12.781, 12.012], [1.764, 20.53, 12.018], [0.918, 3.035, 12.866], [-0.074, 10.781, 12.884], [-0.862, 18.528, 12.864], [2.254, 2.253, 13.232], [1.097, 9.815, 13.38], [0.444, 17.694, 13.216], [1.235, 4.666, 13.325], [0.38, 12.375, 13.34], [-0.513, 20.149, 13.327], [1.668, 7.036, 12.724], [0.781, 14.772, 12.806], [-0.1, 22.542, 12.787], [2.529, 5.698, 13.1], [1.659, 13.427, 13.121], [0.773, 21.195, 13.111], [-0.293, 2.54, 13.815], [-1.448, 10.488, 13.687], [-2.113, 18.08, 13.786], [3.834, 0.998, 13.614], [2.875, 8.758, 13.563], [2.053, 16.491, 13.603], [3.604, 6.367, 14.146], [2.764, 14.083, 14.148], [1.868, 21.848, 14.15], [6.626, 16.881, 16.884], [3.813, 15.076, 16.786], [6.697, 20.476, 16.736], [3.834, 18.635, 16.332], [1.001, 24.061, 17.024], [3.862, 22.251, 16.767], [1.006, 27.713, 16.55], [3.78, 25.813, 16.301], [1.108, 31.221, 16.905], [3.862, 29.437, 16.829], [1.173, 34.752, 16.153], [3.941, 32.976, 16.536], [3.975, 36.51, 16.891], [3.312, 16.912, 19.637], [6.117, 15.102, 19.716], [3.356, 20.434, 19.616], [6.15, 18.659, 19.648], [3.375, 24.055, 19.627], [6.171, 22.218, 19.696], [3.378, 27.58, 19.598], [6.187, 25.876, 19.652], [3.407, 31.211, 19.675], [6.215, 29.392, 19.642], [3.425, 34.71, 19.642], [0.586, 33.04, 19.618], [0.659, 36.525, 19.608], [6.871, 16.808, 22.472], [4.032, 15.021, 22.472], [6.899, 20.382, 22.472], [4.061, 18.595, 22.472], [1.28, 23.956, 22.472], [4.09, 22.169, 22.472], [1.308, 27.531, 22.472], [4.118, 25.744, 22.472], [1.337, 31.105, 22.472], [4.147, 29.318, 22.472], [1.366, 34.679, 22.472], [4.176, 32.892, 22.472], [4.204, 36.466, 22.472], [3.106, 16.808, 25.23], [5.915, 15.021, 25.23], [3.134, 20.382, 25.23], [5.944, 18.595, 25.23], [3.163, 23.956, 25.23], [5.972, 22.169, 25.23], [3.191, 27.531, 25.23], [6.001, 25.744, 25.23], [3.22, 31.105, 25.23], [6.03, 29.318, 25.23], [3.248, 34.679, 25.23], [0.41, 32.892, 25.23], [0.439, 36.466, 25.23]]}, "structure_relaxed_by_DFT": {"cell_angstrom": [[5.648, 0.0, 0.0], [-2.638, 23.233, 0.0], [0.0, 0.0, 30.73]], "elements": ["O", "O", "O", "Y", "Y", "Y", "O", "O", "O", "Si", "Si", "Si", "O", "O", "O", "O", "O", "O", "O", "O", "O", "Si", "Si", "Si", "O", "O", "O", "Y", "Y", "Y", "O", "O", "O", "O", "O", "O", "Y", "Y", "Y", "O", "O", "O", "Si", "Si", "Si", "O", "O", "O", "O", "O", "O", "O", "O", "O", "Si", "Si", "Si", "O", "O", "O", "Y", "Y", "Y", "O", "O", "O", "O", "O", "O", "Y", "Y", "Y", "O", "O", "O", "Si", "Si", "Si", "O", "O", "O", "O", "O", "O", "O", "O", "O", "Si", "Si", "Si", "O", "O", "O", "Y", "Y", "Y", "O", "O", "O", "Tl", "Tl", "Tl", "Tl", "Tl", "Tl", "Tl", "Tl", "Tl", "Tl", "Tl", "Tl", "Tl", "Tl", "Tl", "Tl", "Tl", "Tl", "Tl", "Tl", "Tl", "Tl", "Tl", "Tl", "Tl", "Tl", "Tl", "Tl", "Tl", "Tl", "Tl", "Tl", "Tl", "Tl", "Tl", "Tl", "Tl", "Tl", "Tl", "Tl", "Tl", "Tl", "Tl", "Tl", "Tl", "Tl", "Tl", "Tl", "Tl", "Tl", "Tl", "Tl"], "positions_angstrom": [[1.172, 7.568, 5.5], [0.292, 15.313, 5.5], [-0.587, 23.057, 5.5], [1.743, 5.251, 6.072], [0.864, 12.995, 6.072], [-0.016, 20.74, 6.072], [0.054, 3.976, 5.797], [-0.826, 11.721, 5.797], [-1.705, 19.465, 5.797], [3.179, 0.519, 6.473], [2.3, 8.263, 6.473], [1.421, 16.007, 6.473], [1.436, 22.409, 6.782], [3.194, 6.92, 6.782], [2.315, 14.664, 6.782], [4.451, 1.606, 6.3], [3.572, 9.35, 6.3], [2.692, 17.094, 6.3], [3.159, 3.855, 6.63], [2.28, 11.599, 6.63], [1.4, 19.343, 6.63], [4.641, 3.266, 6.777], [3.761, 11.01, 6.777], [2.882, 18.755, 6.777], [2.208, 1.176, 7.596], [1.328, 8.92, 7.596], [0.449, 16.664, 7.596], [-0.486, 7.64, 7.173], [-1.365, 15.384, 7.173], [-2.245, 23.128, 7.173], [0.812, 6.021, 7.923], [-0.067, 13.765, 7.923], [-0.946, 21.509, 7.923], [5.217, 3.315, 8.317], [4.338, 11.06, 8.317], [3.458, 18.804, 8.317], [1.426, 2.353, 9.202], [0.546, 10.097, 9.202], [-0.333, 17.842, 9.202], [5.523, 0.644, 9.217], [4.643, 8.388, 9.217], [3.764, 16.133, 9.217], [1.464, 5.828, 9.404], [0.585, 13.572, 9.404], [-0.294, 21.316, 9.404], [2.34, 4.454, 9.479], [1.461, 12.198, 9.479], [0.582, 19.943, 9.479], [2.429, 7.075, 9.834], [1.55, 14.82, 9.834], [0.67, 22.564, 9.834], [3.398, 1.914, 10.255], [2.514, 9.656, 10.286], [1.638, 17.403, 10.258], [4.285, 0.553, 10.274], [3.408, 8.295, 10.277], [2.526, 16.042, 10.273], [0.177, 5.722, 10.416], [-0.702, 13.465, 10.416], [-1.58, 21.209, 10.417], [4.319, 3.965, 10.299], [3.438, 11.71, 10.296], [2.557, 19.456, 10.297], [0.504, 2.988, 11.25], [-0.364, 10.737, 11.238], [-1.259, 18.481, 11.245], [4.915, 0.305, 11.76], [4.037, 8.058, 11.765], [3.151, 15.794, 11.762], [-0.351, 6.411, 12.476], [-1.236, 14.145, 12.465], [-2.109, 21.891, 12.469], [3.547, 5.03, 12.016], [2.641, 12.789, 11.993], [1.771, 20.534, 12.004], [0.929, 3.014, 12.83], [-0.061, 10.762, 12.848], [-0.85, 18.505, 12.83], [2.274, 2.229, 13.157], [1.14, 9.815, 13.297], [0.468, 17.68, 13.16], [1.247, 4.642, 13.292], [0.373, 12.364, 13.3], [-0.51, 20.129, 13.293], [1.673, 7.027, 12.724], [0.776, 14.773, 12.786], [-0.097, 22.534, 12.771], [2.535, 5.688, 13.092], [1.649, 13.424, 13.1], [0.772, 21.185, 13.097], [-0.288, 2.517, 13.761], [-1.421, 10.443, 13.653], [-2.103, 18.049, 13.737], [3.833, 0.99, 13.661], [2.879, 8.743, 13.623], [2.054, 16.476, 13.654], [3.622, 6.364, 14.123], [2.757, 14.084, 14.12], [1.871, 21.844, 14.128], [6.71, 16.931, 16.875], [3.942, 15.092, 16.659], [6.816, 20.496, 16.692], [3.942, 18.689, 16.351], [1.146, 24.052, 17.002], [3.988, 22.297, 16.541], [1.181, 27.654, 16.559], [3.951, 25.823, 16.313], [1.238, 31.18, 16.828], [4.02, 29.452, 16.612], [1.268, 34.761, 16.235], [4.027, 32.998, 16.598], [4.097, 36.552, 16.77], [3.399, 16.891, 19.4], [6.182, 15.066, 19.501], [3.453, 20.432, 19.351], [6.221, 18.677, 19.469], [3.504, 24.031, 19.387], [6.238, 22.199, 19.494], [3.468, 27.578, 19.323], [6.259, 25.881, 19.473], [3.504, 31.158, 19.437], [6.286, 29.365, 19.426], [3.487, 34.714, 19.422], [0.649, 33.025, 19.401], [0.735, 36.49, 19.362], [6.78, 16.846, 22.113], [3.942, 15.059, 22.113], [6.808, 20.421, 22.113], [3.97, 18.633, 22.113], [1.189, 23.995, 22.113], [3.999, 22.208, 22.113], [1.218, 27.569, 22.113], [4.027, 25.782, 22.113], [1.246, 31.144, 22.113], [4.056, 29.356, 22.113], [1.275, 34.718, 22.113], [4.085, 32.931, 22.113], [4.113, 36.505, 22.113], [3.015, 16.846, 24.872], [5.824, 15.059, 24.872], [3.043, 20.421, 24.872], [5.853, 18.633, 24.872], [3.072, 23.995, 24.872], [5.882, 22.208, 24.872], [3.1, 27.569, 24.872], [5.91, 25.782, 24.872], [3.129, 31.144, 24.872], [5.939, 29.356, 24.872], [3.158, 34.718, 24.872], [0.319, 32.931, 24.872], [0.348, 36.505, 24.872]]}, "run_times": ["search of a film's placings with PET-MAD (151 atoms): 145 s on 16 vCPUs (Intel Xeon).", "r²SCAN+rVV10 relaxation of a slab, 5 runs (52 to 151 atoms): 118 to 511 s each on 16 vCPUs (AMD EPYC, Intel Xeon).", "r²SCAN+rVV10 levels of a slab (151 atoms): 152 s on 16 vCPUs (Intel Xeon)."]}